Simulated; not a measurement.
{"property": "how strain changes a hop's barrier", "host": "monoclinic ZrO2", "formula": "ZrO2", "defect": "an interstitial Ga", "symbol": "Ga_i", "method": "Plane-wave PAW DFT, in a supercell of 144 sites with one k-point away from Γ, Gaussian smearing of 0.01 eV and no symmetry, at 0 K and without vibrations, dispersion or spin–orbit coupling. The starts are the lowest form and the highest saddle of the lowest path for long-range travel that a search with elastic bands had found in r²SCAN, without strain and with an older build. r²SCAN relaxed the atoms to 0.005 eV/Å without strain, and to 0.01 at each strain of the series. The saddle, to twice those forces, came from a minimum-mode search that tested its curvature and order once but not its ends, and was mostly followed by relaxations across that mode and our own Newton steps along it. HSE06 and PBEsol each moved the atoms again, without strain. Each method has its own lattice and elastic constants, and its cutoff's middle is 570 eV in r²SCAN, 510 eV in HSE06 and 510 eV in PBEsol. Each relaxed cell was searched for lower electronic states. A strained one starts from the unstrained structure and magnetic order, so another form may come lower under strain. Dipoles come from the stress less the perfect supercell's, averaged over the defect's own symmetry. Charged formation energies have Kumagai and Oba's correction, with r²SCAN's static permittivity and its slope in the strain. Their dipoles take the band edge's own slope, in place of the program's estimated offset. A barrier is a plain difference of energies.", "known_error": "This kind missed its check against measurements. The main methods missed five measured migration volumes, all small, by 93% of their mean size on average. Only one was in a host with a gap, germanium, where r²SCAN has the right sign but over twice the size. No saddle's anisotropy was checked. A migration volume can depend on the supercell's size, mostly in oxides and Ge. In r²SCAN a larger supercell changed 13 of 77 migration volumes by over 10% and 0.5 Å³, with a median of 19% among those. Ten of them were among the 32 in oxides, and two among the five in Ge.", "definitions": "Strain and stress are positive in tension. The conventional cell's a lies along x and its b in the plane of x and y, and tensors are listed as xx, yy, zz, yz, xz and xy. The elastic dipole is minus the formation energy's slope in the strain, with the atoms' chemical potentials fixed. The relaxation volume is that energy's slope in the pressure, where 1 Å³ is 6.24 meV/GPa. It's the crystal's change of volume at a fixed number of sites. An atom's listed neighbours are only its nearest, and may leave out bonds that are over about a tenth longer. A charged defect's values depend on where its electrons go, and have the Fermi level tied to the valence band's top unless they name the conduction band. Where a strain splits either edge, dipoles and slopes take its mean. The barrier is the saddle's energy over the lowest form's, which needn't lie beside it, and leaves out the defect's formation. The migration dipole is the saddle's less the mean over the lowest form's orientations, and a positive migration volume means that pressure raises the barrier. Under biaxial strain the crystal is a film on the named plane with a free face, and under uniaxial stress a bar along the named direction with free sides, both by linear elasticity.", "notes": ["Another path's top lay within 0.15 eV of this saddle, and could come lower under strain.", "This charge needn't be the stable one at a given Fermi level.", "Without strain, one such path runs only within one plane, or any equivalent one, and the search found none as low that spreads further."], "host_crystal": {"space_group": "P2_1/c", "a_b_c_Å": {"r²SCAN": [5.153, 5.225, 5.33], "HSE06": [5.15, 5.197, 5.323], "PBEsol": [5.128, 5.211, 5.296]}, "β_in_r²SCAN_degrees": 99.4, "volume_per_atom_Å3": {"r²SCAN": 11.8, "HSE06": 11.71, "PBEsol": 11.63}, "bulk_modulus_GPa": {"r²SCAN": 176, "HSE06": 203, "PBEsol": 170}, "elastic_constants_in_r²SCAN_GPa": {"C11": 320, "C12": 175, "C13": 88, "C15": 48, "C22": 399, "C23": 166, "C25": -6, "C33": 248, "C35": 9, "C44": 86, "C46": -10, "C55": 89, "C66": 130}, "band_gap_eV": {"r²SCAN": 4.15, "HSE06": 5.3, "PBEsol": 3.59}, "gap_under_pressure_meV_per_GPa": {"r²SCAN": 0.8, "HSE06": -3.6, "PBEsol": 6.0}}, "lowest_form": {"charge": 3, "net_spin_μB": 0, "structure_in_r²SCAN": {"point_group_within_0.1_Å": "1", "in_words": "One Ga lies between the sites, with 5 O at 1.86 to 1.97 Å and 1 Zr at 2.58 Å. The host's other largest moves are Zr by 0.41 Å, Zr by 0.31 Å and O by 0.31 Å.", "nearest_atoms_Å": ["Ga 0.00 0.00 0.00", "O 0.86 -1.47 -0.74", "O 0.27 0.98 -1.58", "O 0.38 -0.59 1.80", "O -0.16 1.76 0.86", "O -1.76 -0.85 0.18", "Zr -1.63 0.55 1.91", "Zr 2.28 0.01 -1.56"]}, "Bader_charges_and_volumes_in_r²SCAN": "Ga +1.88 e and 7.3 Å³; the perfect host's O -1.34 e and 12.7 Å³; the perfect host's Zr +2.69 e and 10.0 Å³", "elastic_dipole_eV": {"r²SCAN": [3.8, 16.2, 10.6, 0.6, -4.2, -7.5], "HSE06": [5.7, 16.3, 14.9, 0.8, -4.7, -7.5], "PBEsol": [2.4, 16.1, 8.9, 0.5, -3.3, -7.1]}, "relaxation_volume_Å3": {"r²SCAN": 8.2, "HSE06": 9.7, "PBEsol": 7.0}, "relaxation_volume_with_the_Fermi_level_at_the_conduction_band_Å3": {"r²SCAN": 8.5, "HSE06": 8.0, "PBEsol": 9.8}}, "saddle": {"charge": 3, "net_spin_μB": 0, "structure_in_r²SCAN": {"point_group_within_0.1_Å": "1", "in_words": "One Ga lies between the sites, with 4 O at 1.74 to 1.92 Å. The host's other largest moves are Zr by 0.41 Å, Zr by 0.40 Å and Zr by 0.36 Å.", "nearest_atoms_Å": ["Ga 0.00 0.00 0.00", "O -0.79 0.65 -1.41", "O 1.72 0.28 0.25", "O -1.13 -0.41 1.33", "O -0.14 -1.86 -0.43", "Zr 0.68 -1.69 1.79", "Zr -2.20 -1.16 -0.78", "Zr 1.25 1.90 -1.35"]}, "Bader_charges_and_volumes_in_r²SCAN": "Ga +1.81 e and 7.7 Å³", "elastic_dipole_eV": {"r²SCAN": [9.8, 29.7, 17.0, -8.6, 4.8, 7.9], "HSE06": [12.4, 29.4, 23.0, -9.0, 3.5, 8.4], "PBEsol": [9.3, 30.0, 15.5, -8.4, 5.6, 7.3]}, "relaxation_volume_Å3": {"r²SCAN": 11.7, "HSE06": 15.0, "PBEsol": 10.7}, "relaxation_volume_with_the_Fermi_level_at_the_conduction_band_Å3": {"r²SCAN": 12.1, "HSE06": 13.2, "PBEsol": 13.6}}, "hop": {"largest_moves_between_its_ends": "Ga by (0.4, -2.2, -2.6) Å", "barrier_eV": {"r²SCAN": 2.29, "HSE06": 2.38, "PBEsol": 2.29}, "migration_dipole_eV": {"r²SCAN": [6.0, 13.5, 6.4, -8.6, 8.9, 7.9], "HSE06": [6.6, 13.1, 8.1, -9.0, 8.2, 8.4], "PBEsol": [6.8, 13.8, 6.5, -8.4, 8.9, 7.3]}, "migration_volume_Å3": {"r²SCAN": 3.5, "HSE06": 5.2, "PBEsol": 3.7}, "slopes_of_the_barrier": {"meV_per_%_of_biaxial_strain": {"(0 0 1)": {"r²SCAN": -98, "HSE06": -86, "PBEsol": -114}}, "meV_per_%_of_strain_under_uniaxial_stress": {"[1 0 0]": {"r²SCAN": 50, "HSE06": 39, "PBEsol": 44}}}, "classical_rates_with_an_assumed_prefactor_of_1e13_per_s": {"at_400_°C": {"log10_of_hops_per_s": {"r²SCAN": -4.2, "HSE06": -4.8, "PBEsol": -4.1}, "factor_at_1_GPa_of_pressure": {"r²SCAN": 0.68, "HSE06": 0.57, "PBEsol": 0.67}, "range_of_the_methods_in_decades": 0.7}}}, "agreement_of_the_methods": "Each of the defect's volumes and slopes has 3 methods. Of the 7 that aren't close to zero, they agree on every sign, and their range is a median 24% of the largest size.", "series_in_r²SCAN": {"hydrostatic_pressure": {"volume_change_%": [-1.5, 0.0, 1.5], "pressure_GPa": [2.44, 0.0, -2.84], "lowest_form": {"mean_distance_from_Ga_to_its_5_nearest_O_Å": [1.917, 1.92, 1.924]}, "saddle": {"mean_distance_from_Ga_to_its_4_nearest_O_Å": [1.791, 1.803, 1.828]}, "barrier_eV": [2.339, 2.292, 2.227]}, "biaxial_strain_on_(0 0 1)": {"strain_%": [-2.0, -1.0, 0.0, 1.0, 2.0], "stress_GPa": [-7.99, -4.03, 0.0, 3.92, 7.67], "volume_change_per_unit_strain": 0.99, "lowest_form": {"mean_distance_from_Ga_to_its_5_nearest_O_Å": [1.915, 1.918, 1.92, 1.922, 1.925]}, "saddle": {"mean_distance_from_Ga_to_its_4_nearest_O_Å": [1.789, 1.798, 1.803, 1.809, 1.815]}, "barrier_eV": [2.446, 2.383, 2.292, 2.188, 2.071]}, "uniaxial_stress_along_[1 0 0]": {"strain_%": [-1.0, 0.0, 1.0], "stress_GPa": [-2.08, 0.0, 2.22], "volume_change_per_unit_strain": 0.52, "lowest_form": {"mean_distance_from_Ga_to_its_5_nearest_O_Å": [1.92, 1.92, 1.919]}, "saddle": {"mean_distance_from_Ga_to_its_4_nearest_O_Å": [1.798, 1.803, 1.81]}, "barrier_eV": [2.236, 2.292, 2.337]}}, "run_times": ["r²SCAN relaxation and search for lower states of the perfect supercell, in the DFT code (144 atoms): 147 s on 8 vCPUs (AMD EPYC).", "r²SCAN relaxation and search for lower states, in the DFT code (145 atoms): 402 s on 8 vCPUs (Intel Xeon).", "r²SCAN relaxations and searches for lower states under strain of the perfect supercell, in the DFT code, 3 runs (144 atoms): 333 to 593 s each on 8 vCPUs (AMD EPYC).", "r²SCAN relaxations and searches for lower states under strain, in the DFT code (145 atoms): 3,909 s on 8 vCPUs (Intel Xeon).", "r²SCAN saddle search and search for lower states, in the DFT code (145 atoms): 1,306 s on 8 vCPUs (Intel Xeon).", "r²SCAN saddle searches and searches for lower states under strain, in the DFT code (145 atoms): 2,138 s on 8 vCPUs (AMD EPYC).", "HSE06 relaxation and search for lower states of the perfect supercell, in the DFT code (144 atoms): 37 s on one H200.", "HSE06 relaxation and search for lower states, in the DFT code (145 atoms): 29 s on one H200.", "HSE06 saddle search and search for lower states, in the DFT code (145 atoms): 35 s on one H200.", "PBEsol relaxation and search for lower states of the perfect supercell, in the DFT code (144 atoms): 89 s on 8 vCPUs (AMD EPYC).", "PBEsol relaxation and search for lower states, in the DFT code (145 atoms): 93 s on 8 vCPUs (AMD EPYC).", "PBEsol saddle search and search for lower states, in the DFT code (145 atoms): 110 s on 8 vCPUs (AMD EPYC)."]}